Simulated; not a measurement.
{"formula": "Sr2ZnAsP", "space_group": "Cmc2_1", "property": "surface energy and band edges", "of": {"face": "(1 3 0)", "termination": "Sr, with Zn at 0.37 Å beneath it as cut"}, "method": {"name": "r²SCAN+rVV10 on a slab, with HSE06 for the band edges that are marked so", "program": "dft", "known_error": "In our tests on ten faces, ionisation energies were on average 0.4 eV off in HSE06 and 0.8 in r²SCAN, and up to 1.1 and 1.7 too low (MgO), and seven faces' affinities 0.3 and 0.4 eV off on average, and up to 0.9 and 1.2; the surface energy is untested."}, "notes": ["The cut breaks 7.7 Sr–As (3.07 to 3.19 Å), 2.6 Sr–P (3.06 Å) and 2.6 Zn–P (2.47 Å) bonds per nm², besides 2.6 Sr–Zn (3.18 Å) contacts, for the two new faces together.", "The slab is bare and stoichiometric. A learned potential (PET-OMat) chose its cut and starting positions, from which r²SCAN+rVV10 relaxed it, with its middle held. A reconstruction may have been missed."], "caution": "The crystal's structure or ground state is in some doubt; see the notes after the results.", "structure": {"cell": {"a": 4.242, "b": 16.143, "c": 7.559}, "sites": [["Sr", "4a", 0, 0.0352, 0], ["Sr", "4a", 0, 0.2102, 0.3392], ["Zn", "4a", 0, 0.4053, 0.1476], ["As", "4a", 0, 0.4357, 0.7963], ["P", "4a", 0, 0.1642, 0.723]], "relaxed_in": "r²SCAN+rVV10", "starting_structure": "a calculated one from the Open Quantum Materials Database", "slab": {"atoms": 60, "thickness_A": 20.0, "surface_cell": {"a": 7.56, "b": 10.28, "gamma": 90.0}}}, "values": {"surface_energy_J_per_m2": 0.81, "ionisation_energy_eV": 2.95, "electron_affinity_eV": 2.04, "ionisation_energy_hse06_eV": 3.09, "electron_affinity_hse06_eV": 1.84, "gap_at_face_eV": 0.91, "tensile_surface_stress_averaged_over_directions_N_per_m": 0.7, "outer_atoms_move_out_from_slab_middle_A": {"Sr": 0.1}}, "ground_state": {"method": "r²SCAN+rVV10", "program": "dft", "energy_above_hull_meV_per_atom": 0, "magnetic_order": "none"}, "notes_on_the_results": {"notes": ["The remaining notes are on the crystal's structure and ground state.", "At its size, the gap in r²SCAN+rVV10 is typically 20 to 40% too narrow, by our tests, and can be under half the real one."]}, "run_times": {"this_property": ["The learned potential PET-OMat, first guess at the structure, which DFT may not use (10 atoms): 11 s on 4 vCPUs (AMD EPYC).", "The learned potential PET-OMat, screening and relaxations of candidate slabs, 3 runs (at most 128 atoms): from 34 s (1 face) to 7.5 min (14 faces) on 16 vCPUs (AMD EPYC), summing to 8.8 min.", "r²SCAN+rVV10 relaxation in a fixed cell, 6 runs (cell with vacuum): from 24 s (20 atoms, 18 k-points, 5 steps) to 1.7 min (80 atoms, 6 k-points, 6 steps) on 16 vCPUs (AMD EPYC), summing to 5.3 min.", "r²SCAN+rVV10 single point, 9 runs: from 12 s (10 atoms, 128 k-points) to 72 s (80 atoms, 8 k-points, cell with vacuum) on 16 vCPUs (AMD EPYC), summing to 4.9 min.", "r²SCAN+rVV10 single point, 3 runs: from 22 s (20 atoms, 12 k-points, cell with vacuum) to 32 s (10 atoms, 140 k-points) on 4 vCPUs (AMD EPYC), summing to 83 s.", "r²SCAN+rVV10 single point with band energies, 3 runs (cell with vacuum): from 58 s (30 atoms, 28 k-points, bands at 26 k-points) to 3.1 min (80 atoms, 8 k-points, bands at 14 k-points) on 16 vCPUs (AMD EPYC), summing to 6.5 min.", "r²SCAN+rVV10 single point with band energies (10 atoms, 80 k-points, bands at 1 k-point): 13 s on 4 vCPUs (AMD EPYC).", "HSE06 single point (10 atoms, 80 k-points): 27 s on 16 vCPUs (AMD EPYC).", "HSE06 single point, 3 runs (cell with vacuum): from 46 s (20 atoms, 12 k-points) to 2.4 min (40 atoms, 6 k-points) on 16 vCPUs (AMD EPYC), summing to 5.0 min.", "Together these used 8.3 vCPU-hours.", "These runs were for 3 cuts of its faces together."]}}